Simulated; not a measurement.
{"formula": "Zn3Cr4PaO12", "space_group": "Im-3", "property": "optical response and colour of a metal", "method": {"name": "r²SCAN+U (U = 1 eV on Cr)", "program": "dft", "known_error": "In our tests on 21 metals, its reflectance near 633 nm missed the measured one by 4 percentage points in the median, but by 19 to 28 in copper, TiN and AuAl₂, and in an earlier test by 38 in VN."}, "notes": ["The spectrum is that of independent particles, without local fields or spin–orbit coupling. The free electrons' damping isn't calculated, but taken as 0.1 eV. The transitions between bands are smeared by 0.1 eV, and their lifetimes, which would smooth peaks and dips, are left out.", "A reflectance is a flat surface's at normal incidence, and the colour is that of its mirror reflection in daylight. They and ε are means over polarisations. The film is free-standing and has that mean ε, and the sunlight is AM1.5G. The sphere is far smaller than the wavelength, and a value for a range is a mean over photon energy.", "The lowest plasmon is taken as the first energy at which ε₁ rises through zero with an ε₂ under 2, or under 5 if that zero is sharp. The strongest peak of energy loss can lie far higher.", "The remaining notes are on the crystal's structure and ground state.", "Few compounds of Pa have been made, so a missing competing phase is likelier than usual.", "r²SCAN+U can choose the wrong magnetic order, or give one to a crystal that really has none."], "caution": "The crystal's structure or ground state is in some doubt; see the notes after the results.", "structure": {"cell": {"a": 7.372}, "sites": [["Zn", "6b", 0, 0.5, 0.5], ["Cr", "8c", 0.25, 0.25, 0.25], ["Pa", "2a", 0, 0, 0], ["O", "24g", 0, 0.1764, 0.2909]], "relaxed_in": "r²SCAN+U (U = 1 eV on Cr)", "starting_structure": "a calculated one from the Alexandria database"}, "values": {"unscreened_plasma_energy_of_free_electrons_eV": 1.2, "polarisation_of_plasmon_and_onset": "in the direction in which the crystal conducts best", "lowest_plasmon_eV": 0.8, "interband_onset_eV": null, "width_of_clear_window_above_plasmon_eV": 0.79, "reflectance_percent": {"450 nm": 19, "550 nm": 18, "633 nm": 21, "650 nm": 21}, "permittivity_at_633_nm": {"ε1": 6.7, "ε2": 2.4}, "interband_ε2": {"0.5 eV": 2.3, "0.75 eV": 1.1, "1 eV": 0.1, "1.25 eV": 0.22, "1.5 eV": 0.52, "2 eV": 2.5, "3 eV": 0.97, "5 eV": 5.6}, "colour_CIELAB": {"L*": 51, "a*": 2, "b*": 0, "C*": 2}, "sunlight_absorbed_by_an_opaque_piece_percent": 80, "daylight_through_a_10_nm_film_percent": 78, "width_of_hyperbolic_range_eV": null, "absorption_of_a_small_sphere_in_water_um2_per_um3": {"400 to 700 nm": 4.2, "700 to 1350 nm": 1.0}, "mean_interband_ε2_from_800_to_2500_nm": 0.67}, "ground_state": {"method": "r²SCAN+U", "program": "dft", "energy_above_hull_meV_per_atom": 142, "magnetic_order": "antiferromagnetic", "kind_of_order_is_decided_in_this_method": false}, "notes_on_the_results": {"notes": ["The free electrons' plasma energy is 1.20 eV (1.8 along a, 0.8 along c and 0.7 along b). The plasmon is given for light polarised in the direction in which the crystal conducts best. With the transitions between bands, the lowest plasmon lies at 0.80 eV, where that polarisation's ε₁ rises through zero and ε₂, with the free electrons' part, is 0.98.", "Up to 8 eV, the mean ε₂ of the transitions between bands has local peaks of 2.5 at 2.0 eV, 5.4 at 4.4 eV and 6.9 at 6.3 eV. For light polarised in the direction in which the crystal conducts best, the ε₂ of the transitions between bands is already over 1 at 0.3 eV, the lowest energy that is looked at, so no onset is given. But it falls under 1 higher up. Counting only energies below 5 eV, it stays there longest from 0.69 eV, and that stretch ends at 1.59 eV. It stays under 1 from the plasmon up to 1.59 eV, which is a clear window of 0.79 eV.", "Between 0.5 and 5 eV, a small sphere of it in water absorbs with its most prominent peak at 0.67 eV, where its cross-section for each volume is 11 μm² per μm³ and ε is −2.8 + 2.2i for the polarisation that absorbs most. By 5 eV that cross-section has risen further, to 27. The sphere's plasmon needs ε₁ near −3.5 and a small ε₂.", "From 0.35 eV to 0.72 eV the crystal is hyperbolic: ε₁ is negative for one polarisation and positive for another, and in both larger in size than ε₂. The loss matters least at 0.44 eV, where ε is −12 + 7.6i along a and 4.4 + 2.7i along b. Its lower end is set by the positive ε₁, and just beyond it ε is 3.6 + 3.8i along b. Its upper end is set by the negative ε₁, and just beyond it ε is −1.4 + 1.5i along a.", "These are the figures of the magnetic order that is given, and can change much with that order. The plasma energy and colour can be far off if the moments are false. Correlation, which makes the electrons of a narrow f band heavier, is left out, so the real plasma energies are probably lower. Its magnetic order, with its orbitals, has less symmetry than the structure, and so adds to any difference between polarisations. Domains, or warmth, would average that part out. r²SCAN+U misplaces the f levels of Pa, so the transitions from or to them are unreliable.", "The order of its spins splits polarisations that the structure makes alike, so its contrast between polarisations and any hyperbolic range may owe something to that order, and aren't given as values.", "The remaining notes are on the crystal's structure and ground state.", "The magnetic order is undecided, since the lowest states are too close to rank with confidence.", "In its magnetic order, a distortion strains the crystal by up to 0.5%, which is averaged out in the structure that is given.", "The ground state's Fermi level lies about 0.3 eV below a gap of about 1.2 eV, with 1 hole between them for every 20 atoms.", "The crystal comes out as a metal with its U, which suits insulators: a U favours moments, and an order of charges or orbitals that would open a gap can be missed."]}, "run_times": {"this_property": ["r²SCAN+U single point with independent-particle optics (20 atoms, 500 k-points, 100 empty bands, k·p interpolation between the k-points, spin-polarised): 2.3 h on 16 vCPUs (Intel Xeon)."]}}